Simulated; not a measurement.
{"formula": "Ga2Sn2S5", "space_group": "Pna2_1", "property": "relaxed structure and ground state", "method": {"name": "rev-vdW-DF2", "program": "VASP 6.6.1", "in_general": "The crystal is relaxed with density functional theory in VASP, a plane-wave PAW code, using rev-vdW-DF2, a nonlocal van der Waals functional, with spin. DFT starts from a learned potential's guess (PET-MAD or PET-OMat) where that lies near the starting structure, and from the starting structure too where the guess goes far. A few collinear magnetic orders are tried wherever a moment survives, and the relaxation keeps the starting symmetry unless such an order lowers it. All this is at 0 K, for perfectly ordered crystals, without zero-point energy, spin–orbit coupling or a Hubbard U. VASP gives the energies, forces and stresses, and our own optimiser moves the atoms and the cell, with the stress corrected for the finite cutoff."}, "values": {"volume_Å3_per_atom": 23.64, "density_g_per_cm3": 4.19, "formation_energy_eV_per_atom": -0.646, "band_gap_eV": 1.57, "least_direct_gap_eV": 1.63, "magnetic_order": "none"}, "structure": {"cell": {"a": 12.462, "b": 6.251, "c": 10.927}, "sites": [["Ga", "4a", 0.1802, 0.1434, 0], ["Ga", "4a", 0.2325, 0.6363, 0.1696], ["Sn", "4a", 0.0204, 0.4456, 0.5255], ["Sn", "4a", 0.0459, 0.0503, 0.3016], ["S", "4a", 0.002, 0.1343, 0.0593], ["S", "4a", 0.0592, 0.6354, 0.2484], ["S", "4a", 0.1713, 0.9579, 0.8173], ["S", "4a", 0.2132, 0.4884, 0.6491], ["S", "4a", 0.2256, 0.493, 0.9773]], "relaxed_in": "rev-vdW-DF2", "starting_structure": "a measured one from the Crystallography Open Database", "before_relaxation": {"space_group": "Pna2_1", "cell": {"a": 12.41, "b": 6.22, "c": 10.88}, "sites": [["Ga", "4a", 0.1804, 0.145, 0], ["Ga", "4a", 0.2321, 0.6374, 0.1695], ["Sn", "4a", 0.0212, 0.4455, 0.527], ["Sn", "4a", 0.0452, 0.0508, 0.3004], ["S", "4a", 0.0031, 0.138, 0.0578], ["S", "4a", 0.0595, 0.6377, 0.246], ["S", "4a", 0.1711, 0.964, 0.8156], ["S", "4a", 0.2142, 0.4879, 0.6471], ["S", "4a", 0.2271, 0.4934, 0.9778]]}}, "measured": ["Measured at an unlisted temperature: a = 12.410 Å, b = 6.220 Å and c = 10.880 Å (Acta Crystallographica C 39, 814, 1983; COD 2020143). The relaxed volume is 1.4% larger. In the measured cell, the relaxed fractional coordinates put every atom within 0.04 Å of its measured place."], "notes_on_the_results": {"notes": ["Relaxed Ga₂Sn₂S₅: space group Pna2_1, 36 atoms in the primitive cell, 23.64 Å³ per atom, 4.19 g/cm³", "Neighbours: Ga1 and Ga2 have 4 S at 2.27 to 2.32 Å [GaS₄ tetrahedron, angles 101 to 118°]. Sn1 has 5 S (3 at 2.67 to 2.77 and 2 at 3.13 to 3.29 Å) [1 more S at 3.65 Å]. Sn2 has 4 S (3 at 2.66 to 2.75 and 1 at 3.10 Å) [SnS₄, all to one side, with angles of 75 to 155°; 2 more S at 3.45 to 3.46 Å]. S1 and S2 have 1 Ga at 2.31 to 2.32 Å and 3 Sn (2 at 2.66 to 2.75 and 1 at 3.10 to 3.29 Å). S3 and S4 have 2 Ga at 2.30 to 2.31 Å (107 to 110° apart) and 1 Sn at 2.71 to 2.77 Å. S5 has 2 Ga at 2.27 and 2.29 Å (107° apart) and 1 Sn at 3.13 Å. The shortest Sn–Sn distance is 3.49 Å, Ga–Sn 3.56 Å and Ga–Ga 3.65 Å.", "Formation energy: −0.646 eV per atom, from α-Ga (space group Cmce), grey Sn (space group Fd-3m) and orthorhombic S₈ (space group Fddd).", "Magnetism: no moments survive from a start with parallel spins.", "Band gap (rev-vdW-DF2): 1.57 eV, indirect, from a point near k = (0, 0.25, 0) to a point near k = (0.5, 0.34, 0.07). At their nearest, the two edges' k-points lie 0.27 Å⁻¹ apart. The least direct gap is 1.63 eV, at a point near k = (0, 0.31, 0). Here k is in the reciprocal axes of the conventional cell."]}, "run_times": {"this_calculation": ["The learned potential PET-MAD, first guess at the structure, which DFT may not use (36 atoms): 17 s on 4 vCPUs (AMD EPYC).", "VASP, rev-vdW-DF2 single point, 2 runs (36 atoms): 4.8 min (8 k-points, spin-polarised, light settings) and 7.1 min (45 k-points) on 32 vCPUs.", "The learned potential PET-OMat, finite-difference Hessian to precondition DFT's relaxation (36 atoms): 24 s on 4 vCPUs (AMD EPYC).", "VASP, rev-vdW-DF2 relaxation (36 atoms, 8 k-points, 4 steps): 12 min on 32 vCPUs (AMD EPYC).", "VASP, rev-vdW-DF2 single point with band energies (36 atoms, 12 k-points, bands at 92 k-points): 28 min on 32 vCPUs (AMD EPYC).", "Together these used 28 vCPU-hours."]}}